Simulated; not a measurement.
{"material": "amorphous ZrSiO₄", "defect": "Y in place of Zr", "method": "These results are calculated by density functional theory, in the hybrid HSE06 unless a key names another functional. The film is modelled by 6 periodic cells, with no surface, which were chosen from 8 for a low energy, a wide gap and few dangling bonds. First the learned potential PET-MAD-S 1.6 quenched them from the melt at about 70 K/ps, with springs to keep hot anions from pairing. r²SCAN then aged each by keeping whichever of over 100 local disturbances lowered it, and r²SCAN+rVV10 relaxed it to zero stress. Plain r²SCAN then relaxed its atoms once more. Each site is a random Zr atom of a cell. The film only relaxes about the defect, and isn't melted or annealed with it, so an impurity that was there during growth may be bonded otherwise. Our plane-wave PAW DFT code relaxed each charge at fixed volume and spin, first in r²SCAN (500 eV) from distorted starts and from the neighbouring charges' structures, and then in HSE06 (450 eV) from the best of those, at Γ. Spin–orbit coupling and zero-point motion are left out. Charged cells have Kumagai and Oba's correction, and vertical levels that of Gake et al., both in our own code, with the film's dielectric constants from perturbation theory in r²SCAN, at Γ in one to three of its cells.", "known_error": "In our tests, mostly on vacancies, H and main-group guests in oxides and nitrides, a site's thermodynamic level in HSE06 moved by 0.05 eV in VASP at the same structures (root mean square), by 0.2 in a cell four times as large, and by 0.2 with 60% more starts, which moved a mean of six sites by 0.1. Most hardly moved, and a few by 1 eV or more. Those starts moved HSE06's vertical levels by 0.4 eV, and formation energies in both HSE06 and r²SCAN by 0.2, apart from two sites in Si₃N₄. Where we compared them, HSE06's gaps of such cells lay from about 1.5 eV under measured ones (SiO₂ and AlN) to about 1 over (Nb₂O₅), so whether a level near an edge is in a real film's gap isn't settled.", "check_against_measurements": "In HSE06, eleven vertical levels in amorphous oxides were 0.9 eV from measured absorption, photoemission and detrapping energies (root mean square), which misses our bar of 0.6, though an absorption also has the attraction that these leave out. The error in a change was 1.2 eV, against 2.1 for predicting none. HSE06's thermodynamic levels in two silicate glasses failed against redox potentials in melts: under 80% of pairs were in order, and changes were worse than predicting none. A melt compensates each charge and these cells don't, and the errors follow the defect's charge, by about 1 eV for each unit.", "definitions": "A level is the Fermi level at which two relaxed charges are equal in energy, whatever barrier lies between them. A vertical level keeps the atoms of its first charge, and has no attraction between electron and hole. Each method's edges are its own highest filled and lowest empty levels of the same cell with nothing added. They can be tail states, and they and the film's own traps can lie on the miscoordinated atoms that a fast quench leaves. U is the level at which a charge gains an electron less that at which it loses one. It is given only at sites where every carrier is on or beside the defect, and the spin on the Y changes in both steps with no bond between anions made or broken, so its mean needn't be the difference of the mean levels. A carrier counts as spread if under about half of it lies in a sphere of 15 atoms' volume. So small a cell can't hold a shallow, hydrogen-like state. A state with no unpaired electron is spin-restricted. Each method has its own state of each charge, which is the lowest that it found, except that one with a spread carrier has to be 0.7 eV lower to count, and one with a carrier trapped elsewhere 0.5 eV. Charges that weren't tried can be lower, as the film itself can trap further carriers. A bond is any contact within 0.45 Å of the covalent radii's sum that no third atom bridges at over 80°. Formation energies have the Fermi level at the method's own valence edge, and exchange atoms with hcp Y and ω-Zr. They leave out what the glass itself gained, where undoing the defect shows a gain. If the Y held all the change, its formal valence would be the charge plus 4. An atom's spin or share is that in its Voronoi cell.", "charges_tried": ["0", "−1"], "site": "6 of 6", "place_angstrom": [0.52, 5.55, 8.96], "bonds_of_the_Zr_that_was_there_in_r2scan": "O at 1.96, O at 1.99, O at 2.14, O at 2.15, O at 2.16, O at 2.22 Å", "the_host_cells_atoms_by_number_of_bonds_in_r2scan": {"O": {"2": 35, "3": 34, "4": 3}, "Si": {"4": 18}, "Zr": {"5": 2, "6": 10, "7": 6}}, "structure_before_relaxing_made_from_the_r2scan_host": {"lattice_angstrom": [[11.493, 0.127, -0.229], [0.129, 11.53, 0.532], [-0.223, 0.533, 11.874]], "positions_angstrom": {"O1": [0.69, 11.19, 5.48], "O2": [3.76, 3.92, 1.26], "O3": [10.2, 10.14, 3.83], "O4": [6.95, 8.45, 7.84], "O5": [6.27, 6.02, 8.61], "O6": [3.19, 11.39, 8.85], "O7": [3.93, 5.15, 7.48], "O8": [8.71, 8.94, 1.39], "O9": [8.44, 11.08, 5.5], "O10": [2.68, 10.1, 6.4], "O11": [10.08, 3.16, 7.82], "O12": [5.23, 7.72, 4.8], "O13": [10.98, 7.57, 9.25], "O14": [10.46, 5.07, 10.06], "O15": [11.54, 8.64, 5.4], "O16": [4.95, 1.86, 7.53], "O17": [3.82, 9.1, 10.24], "O18": [7.54, 11.36, 7.92], "O19": [10.24, 3.72, 0.63], "O20": [3.02, 7.05, 5.9], "O21": [3.48, 1.28, 5.2], "O22": [6.88, 4.84, 4.14], "O23": [6.75, 7.47, 2.42], "O24": [1.28, 9.05, 11.17], "O25": [6.57, 9.98, 9.75], "O26": [8.97, 4.36, 5.8], "O27": [11.13, 8.78, 13.45], "O28": [5.29, 3.03, 3.14], "O29": [2.55, 6.64, 0.9], "O30": [4.29, 5.33, 4.16], "O31": [8.18, 4.93, 10.75], "O32": [4.55, 6.66, 10.72], "O33": [1.39, 9.73, 3.57], "O34": [9.21, 3.63, 3.26], "O35": [4.28, 10.37, 4.34], "O36": [6.21, 10.03, 1.52], "O37": [0.1, 1.9, 9.8], "O38": [2.37, 0.59, 2.05], "O39": [9.17, 9.41, 8.63], "O40": [11.55, 9.71, 7.76], "O41": [2.96, 7.49, 3.36], "O42": [4.43, 7.83, 7.79], "O43": [8.82, 8.46, 5.57], "O44": [0.95, 11.07, 9.72], "O45": [5.23, 10.45, 7.42], "O46": [7.61, 9.39, 3.67], "O47": [5.19, 3.4, 5.66], "O48": [7.07, 6.38, 6.16], "O49": [8.57, 1.82, 6.14], "O50": [11.35, 6.31, 6.96], "O51": [7.18, 7.32, 10.57], "O52": [2.22, 6.84, 8.62], "O53": [2.78, 11.99, 0.08], "O54": [0.15, 0.36, 0.32], "O55": [9.56, 6.41, 0.81], "O56": [5.38, 3.83, 9.91], "O57": [4.55, 0.02, 10.54], "O58": [10.07, 11.45, 10.59], "O59": [1.4, 2.62, 0.62], "O60": [7.43, 3.57, 7.74], "O61": [6.29, 3.94, 0.83], "O62": [5.07, 1.53, 1.05], "O63": [3.18, 9.65, 1.08], "O64": [9.4, 2.46, 10.74], "O65": [1.08, 3.78, 8.33], "O66": [8.83, 6.71, 8.18], "O67": [0.55, 1.43, 7.18], "O68": [9.76, 8.74, 11.14], "O69": [8.99, 6.11, 3.79], "O70": [1.56, 5.66, 10.85], "O71": [0.67, 4.98, 2.42], "O72": [6.17, 1.0, 5.34], "Si73": [4.84, 1.78, 5.86], "Si74": [0.12, 2.5, 8.3], "Si75": [5.39, 4.18, 4.24], "Si76": [7.24, 8.97, 2.07], "Si77": [8.52, 4.61, 4.3], "Si78": [9.54, 4.05, 10.99], "Si79": [10.55, 1.3, 10.58], "Si80": [7.65, 9.83, 8.53], "Si81": [5.1, 3.08, 1.51], "Si82": [3.36, 6.64, 7.47], "Si83": [7.32, 6.81, 7.65], "Si84": [8.76, 3.23, 6.93], "Si85": [0.22, 9.81, 4.7], "Si86": [9.93, 8.02, 0.87], "Si87": [7.61, 0.58, 5.95], "Si88": [3.86, 6.85, 4.49], "Si89": [8.87, 9.81, 4.64], "Si90": [1.6, 1.04, 0.66], "Zr91": [2.65, 11.39, 4.5], "Zr92": [10.99, 9.79, 9.79], "Zr93": [1.9, 8.35, 1.93], "Zr94": [1.38, 11.11, 7.67], "Zr95": [9.2, 6.89, 10.25], "Zr96": [5.49, 4.02, 8.0], "Zr97": [1.93, 4.5, 0.93], "Zr98": [2.58, 10.75, 10.82], "Zr99": [4.62, 11.22, 1.19], "Zr100": [10.51, 8.03, 7.04], "Zr101": [10.24, 4.96, 2.11], "Zr102": [5.49, 8.12, 9.6], "Zr103": [6.39, 4.79, -0.94], "Zr104": [2.58, 7.43, 10.82], "Zr105": [4.42, 9.31, 6.1], "Zr106": [7.33, 7.28, 4.37], "Zr107": [5.13, 11.56, 9.09], "Y108": [0.52, 5.55, 8.96]}}, "gap_in_hse06_ev": 5.68, "gap_in_r2scan_ev": 4.44, "levels": [{"charges": "0/−1", "above_valence_edge_in_hse06_ev": 1.55, "below_conduction_edge_in_hse06_ev": 4.13, "above_valence_edge_in_r2scan_ev": 0.72, "notes_on_hse06": ["Here the spin changes on the atoms beside the Y, and hardly on the Y itself."]}], "vertical_levels": [{"from_charge": "0", "to_charge": "−1", "above_valence_edge_in_hse06_ev": 3.36, "below_conduction_edge_in_hse06_ev": 2.32}, {"from_charge": "−1", "to_charge": "0", "above_valence_edge_in_hse06_ev": 0.12, "below_conduction_edge_in_hse06_ev": 5.56}], "states_in_hse06": [{"charge": "0", "unpaired_electrons": 1, "carriers": "on or beside the defect", "lowest_of_the_charges_tried_at_fermi_levels": "below 1.55 eV", "formation_energy_in_r2scan_ev": 2.49, "bonds_of_the_added_Y": "O at 2.07, O at 2.20, O at 2.26, O at 2.26, O at 2.36, O at 2.38 Å", "atoms_with_most_spin": [{"atom": "O50", "spin": 0.94, "from_the_added_atom_angstrom": 2.4, "bonds": "Zr at 2.06, Y at 2.36 Å"}], "other_minima": [{"uncorrected_energy_over_this_in_hse06_ev": 0.52, "unpaired_electrons": 1}], "unpaired_electrons_tried_in_either_method": [1], "starts": {"HSE06": 3, "r²SCAN": 9}, "largest_force_ev_per_angstrom": 0.018, "relaxed_positions_of_atoms_that_moved_over_0.15_angstrom": {"O9": [8.48, 11.26, 5.3], "O14": [10.45, 5.13, 10.28], "O18": [7.61, 11.3, 7.78], "O19": [10.0, 3.6, 0.74], "O38": [2.21, 0.62, 2.13], "O43": [8.78, 8.61, 5.64], "O50": [11.12, 6.28, 6.72], "O65": [1.18, 3.62, 8.15], "O67": [0.39, 1.32, 7.13], "Zr100": [10.39, 8.16, 7.11]}}, {"charge": "−1", "unpaired_electrons": 0, "lowest_of_the_charges_tried_at_fermi_levels": "above 1.55 eV", "formation_energy_in_r2scan_ev": 3.21, "correction_included_in_hse06_ev": 0.16, "bonds_of_the_added_Y": "O at 2.10, O at 2.15, O at 2.27, O at 2.30, O at 2.30, O at 2.40 Å", "unpaired_electrons_tried_in_either_method": [0], "starts": {"HSE06": 1, "r²SCAN": 7}, "largest_force_ev_per_angstrom": 0.017, "relaxed_positions_of_atoms_that_moved_over_0.15_angstrom": {"O14": [10.45, 5.08, 10.29], "O19": [9.98, 3.59, 0.75], "O65": [1.21, 3.55, 8.17], "O67": [0.34, 1.25, 7.15], "Y108": [0.55, 5.39, 8.91]}}]}